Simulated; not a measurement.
{"formula": "Ca2RuO4", "space_group": "P2_1/c", "property": "lattice thermal conductivity", "of": {"temperature_K": 300}, "method": {"name": "the phonons' Boltzmann equation with three-phonon, four-phonon and isotope scattering but none by electrons or spins, and wave-like tunnelling between branches, on forces from r²SCAN", "program": "The DFT code, phono3py 4.13 and FourPhonon 1.3, with our own scripts for the force constants", "known_error": "Our test against measurement left out runs that failed such a check."}, "notes": ["The crystal is taken as perfectly ordered, and any mixing of its elements on one kind of site, as in a solid solution, would usually lower the conductivity, and greatly if their masses differ widely.", "The supercells' electrons are smeared by 0.2 eV, which weakens any anomaly that comes from the Fermi surface.", "Wavevectors q are in the reciprocal axes of the conventional cell.", "The remaining notes are on the crystal's structure and ground state.", "Without a U, r²SCAN can turn an insulating oxide or halide with moments into a metal.", "r²SCAN can give a metal moments that are too large, or that the real one lacks, and can choose the wrong order."], "caution": "Some of these results are doubtful; see the notes after them.", "structure": {"cell": {"a": 6.587, "b": 5.392, "c": 5.359, "beta": 112.57}, "sites": [["Ca", "4e", 0.3018, 0.0145, 0.6794], ["Ru", "2a", 0, 0, 0], ["O", "4e", 0.04, 0.6962, 0.8229], ["O", "4e", 0.3313, 0.0541, 0.1442]], "relaxed_in": "r²SCAN", "starting_structure": "a calculated one from the Materials Project"}, "values": {"conductivity_W_per_m_K": null}, "ground_state": {"method": "r²SCAN", "program": "dft", "energy_above_hull_meV_per_atom": 24, "magnetic_order": "ferromagnetic"}, "notes_on_the_results": {"notes": ["The conductivity isn't settled, since the fitted force constants miss the cubic forces by 26.4%, where the limit is 25%. That is a failure of the fit, which in a magnet or a metal can come of the electrons changing their state as the atoms move.", "The solution itself came to 5.88 W/(m K), as a mean over directions. That and the figures below may be far off, and count as no values. The force constants were fitted to the forces in 26 randomly displaced supercells, without the long-range forces of Born charges, which need a gap.", "By direction, the solution came to 7.00 W/(m K) along a, 5.55 along b and 5.02 along c.", "The forces are those of the ferromagnetic state that was calculated, at 0 K. Its spins then have less symmetry than the crystal, so the fit averages the force constants over their domains, and misses the harmonic forces by 3.0%. Heat that the spins carry is left out, and so is their scattering of phonons. That scattering would lower the lattice's part, above all where the spins are disordered. In r²SCAN the crystal has no gap, or one of under 0.1 eV. Heat that electrons carry, which is most of a good metal's, is left out, and so is their scattering of phonons. In our test, InAs, InSb and black phosphorus, whose calculated gaps are under 0.1 eV, came within 13% of their measured conductivities. Cu, TiC and θ-TaN came within 15% of the lattice's part in published calculations that have that scattering, but W was 4 times as high. Al was about 2 to 3.5 times as high as published even without it. TiN, HfN, TaC and NbC, which were checked for their high values, were 4 to 9 times as high as published lattice parts.", "The heat capacity is 2.67 MJ/(m³ K). In displacements as large as classical thermal motion's, the cubic forces are 17% of the harmonic ones. The strongest bonds set that figure, which says little of a loosely held atom. Over all the modes, most of which carry little heat, the phonons' widths are on average 2.9% of their frequencies. Four-phonon collisions make 10% of the scattering of those that carry the heat.", "Half of the heat is carried by phonons below 71 cm⁻¹, and nine tenths below 205, in a spectrum that reaches 674. Half is carried by free paths of over 28 nm, in modes that hold 0.83% of the heat capacity. Half is carried by phonons that are faster than 3.6 km/s, and half by those that live longer than 6.9 ps. These medians follow whichever modes still carry the heat, so more scattering can raise them.", "By frequency, in steps of 50 cm⁻¹ from zero, the shares of the heat are 28, 43, 13, 6, 4 and 3%, with 4% above 300. By branch, counted from the lowest at each wavevector, the first 6 carry 22, 28, 26, 3, 2 and 2%, and the other 36 together 17%.", "These are the 8 modes with the largest shares of the heat on this mesh of 567 wavevectors, each with its number of equivalent wavevectors, its frequency, speed and lifetime, and their joint share: branch 3 at q = (1/7, 0, −1/9), ×2, 57 cm⁻¹, 6.7 km/s, 27 ps, 3.5%; branch 3 at q = (1/7, 1/9, 0), ×4, 75 cm⁻¹, 6.9 km/s, 12 ps, 2.8%; branch 3 at q = (0, 1/9, 0), ×2, 40 cm⁻¹, 5.7 km/s, 27 ps, 2.3%; branch 3 at q = (0, 0, 1/9), ×2, 44 cm⁻¹, 6.6 km/s, 18 ps, 2.1%; branch 3 at q = (1/7, 0, 0), ×2, 56 cm⁻¹, 7.0 km/s, 14 ps, 2.1%; branch 3 at q = (1/7, 1/9, −1/9), ×4, 77 cm⁻¹, 6.5 km/s, 9.8 ps, 2.0%; branch 1 at q = (1/7, 0, 0), ×2, 28 cm⁻¹, 4.0 km/s, 42 ps, 2.0%; branch 1 at q = (0, 1/9, 0), ×2, 24 cm⁻¹, 3.6 km/s, 51 ps, 1.7%. The modes nearest Γ also stand for the longer waves that the mesh misses, so their shares, and those of the lowest frequencies, depend on the mesh.", "It would be 11% higher without four-phonon scattering, 1% higher with one isotope of each element, and the same by relaxation times, which treat every collision as resisting the flow. Tunnelling between modes gives 8% of it, or 0.49 W/(m K), which is left out of the shares of the heat above. Tunnelling isn't calculated again for any figure in grains, with one isotope or without four-phonon scattering. Our own correction for the longest sound waves, which phono3py's mesh samples poorly, gives 13% of the conductivity. In grains of 100 nm, whose walls scatter every phonon, it is 4.31 W/(m K), or 73% as much.", "A separate calculation of its harmonic spectrum, by frozen waves, found no imaginary mode at its own wavevectors.", "The remaining notes are on the crystal's structure and ground state.", "The crystal's relaxation began in space group Cmce with 14 atoms in the primitive cell, and didn't keep that symmetry.", "The gap depends on the magnetic order: on the k-points of the final runs in r²SCAN, an order with opposed spins at +6.4 meV per Ru has a gap of about 0.6 eV, where the given order has none.", "The ground state leaves out spin–orbit coupling, which is strong on Ru, and can change or remove the moments, and with them the order and any gap."]}, "run_times": {"this_property": ["Drawing of randomly displaced supercells: 4 s on 4 vCPUs (AMD EPYC).", "r²SCAN single point, 24 runs (spin-polarised): from 4.4 min (280 atoms, 2×2×2 k-mesh) to 16 min (280 atoms, 16 k-points) on 32 vCPUs, summing to 2.9 h.", "r²SCAN single point, 6 runs (spin-polarised): from 4.2 min (168 atoms, 12 k-points) to 8.5 min (168 atoms, 16 k-points) on 16 vCPUs (AMD EPYC), summing to 39 min.", "phono3py and FourPhonon, phonon Boltzmann transport with three-phonon scattering and randomly sampled four-phonon processes, after a fit of force constants to given forces (14 atoms, 567 three-phonon q-points): 4.6 min on 16 vCPUs (AMD EPYC).", "Together these used 105 vCPU-hours."]}}